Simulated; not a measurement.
{"formula": "Pd5GaP", "space_group": "P4/mmm", "property": "Raman spectrum", "method": {"name": "harmonic modes at Γ, from force constants by perturbation theory in r²SCAN", "program": "The DFT code, with our own scripts for the modes and their symmetries", "known_error": "In our tests on 8 metals, half of 23 measured Raman lines were met within 2.1%, but three were 13 to 15% off."}, "notes": ["The lines' areas aren't calculated.", "The k-points can move a metal's low modes far: in our tests a denser mesh raised one by half in one metal, and made a large imaginary one real in another."], "caution": "Some of these results are doubtful; see the notes after them.", "structure": {"cell": {"a": 3.899, "c": 6.795}, "sites": [["Pd", "1a", 0, 0, 0], ["Pd", "4i", 0, 0.5, 0.291], ["Ga", "1c", 0.5, 0.5, 0], ["P", "1b", 0, 0, 0.5]], "relaxed_in": "r²SCAN", "starting_structure": "a calculated one from the Materials Project"}, "values": {"lines_allowed_by_symmetry": 4, "strongest_line_cm-1": null, "strongest_line_percent_of_area": null, "strongest_line_efficiency_1e-9_per_cm_per_sr": null, "total_efficiency_1e-9_per_cm_per_sr": null, "lines": [{"frequency_cm-1": 77, "symmetry": "Eg", "kinetic_energy_and_motion": "Pd 100%"}, {"frequency_cm-1": 157, "symmetry": "B1g", "kinetic_energy_and_motion": "Pd 100%"}, {"frequency_cm-1": 173, "symmetry": "A1g", "kinetic_energy_and_motion": "Pd 100%"}, {"frequency_cm-1": 210, "symmetry": "Eg", "kinetic_energy_and_motion": "Pd 100%"}], "optical_modes_by_where_symmetry_allows_them": {"Raman": "A1g + B1g + 2Eg", "infrared": "3A2u + 4Eu", "neither Raman nor infrared": "B2u"}}, "ground_state": {"method": "r²SCAN", "program": "dft", "energy_above_hull_meV_per_atom": 0, "magnetic_order": "none"}, "notes_on_the_results": {"notes": ["In r²SCAN the crystal has no gap, so any laser would be in resonance.", "Its harmonic spectrum, by frozen waves, has a mode of 20i cm⁻¹ at A, so the crystal may distort at 0 K, and all of this is for the undistorted structure."]}, "run_times": {"this_property": ["r²SCAN DFPT Γ-point phonons with their ground state (7 atoms, 810 k-points): 7.0 min on 16 vCPUs (AMD EPYC)."]}}